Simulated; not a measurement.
{"series": "Crystals in Imma with 2 Sr and 4 X in the primitive cell: Hall coefficients", "what_changes": "the element X, and at times its site or the structure's type", "about": "These values are gathered from the members' own records, and the series may have further members that aren't given here. A pair of members is compared in the methods that have both. The methods disagree on it if two put it in opposite orders, each by more than any stated margin, and it's otherwise too close to tell if one is within that margin. Signs are counted likewise. A percentage is null where the mean size is within the margin. Agreement between methods doesn't show that they're right.", "quantities": [{"quantity": "the mean weak-field Hall coefficient at 295 K, for equal mean free paths, in 1e-10 m³/C", "methods_and_checks": ["Plane-wave PAW DFT, on perfect crystals at zero pressure, some of which may really be disordered, or stable only at another pressure or temperature. The main method is r²SCAN. Every method takes the main one's 0 K lattice. The transport is semiclassical, and the scattering isn't calculated: all states are assumed to have equal paths. The mean is a third of the Hall tensor's trace, and is negative for electrons. Our Hall coefficients missed their lab check, which was fixed beforehand for equal paths. In 15 nonmagnetic compounds at room temperature, two of them silicides and none an aluminide, the main method's differed from the measured ones by a median 59%, with one sign wrong, and 5 of 14 elements' signs were wrong too. For equal times the compounds' differed by 57%, with no sign wrong. With the phonons' own scattering they differed by 39%, with no sign wrong, in the 14 that gave a value. Most of the measurements are of films or were read off figures, and three doubtful ones were left out. Other studies of three of our worst misses, which we looked for only afterwards, differ from those used by up to tenfold and lie nearer to ours, so these figures may overstate our errors up to twofold."], "members": [{"member": "SrAl2 (Imma)", "note": "For a field along at least one axis, the Hall coefficient's sign depends on the scattering. In r²SCAN its bands' parts of the mean Hall coefficient for equal paths nearly cancel, so unequal scattering could change even its sign. In r²SCAN its ρλ differs 2.4-fold between directions, so a polycrystal's Hall coefficient can lie far from this mean.", "r²SCAN": 3.95, "PBEsol": -3.72, "LAK": 8.7, "HSE06": 11.1, "r²SCAN with spin–orbit coupling": 3.92}, {"member": "SrZn2 (Imma)", "note": "In HSE06 the program warned of a possible lower state, with a gap or unpaired spins, though true metals can get that warning too. None was searched for. The mean Hall coefficient's sign depends on the scattering: r²SCAN's for equal paths is the opposite of that for equal times, and so may be wrong. In r²SCAN its bands' parts of the mean Hall coefficient for equal paths nearly cancel, so unequal scattering could change even its sign.", "r²SCAN": -0.033, "PBEsol": 0.035, "LAK": -0.07, "HSE06": 0.146, "r²SCAN with spin–orbit coupling": -0.059}, {"member": "SrAg2 (Imma)", "r²SCAN": -3.47, "PBEsol": -3.45, "LAK": -3.69, "HSE06": -3.48, "r²SCAN with spin–orbit coupling": -3.49}, {"member": "SrCd2 (Imma)", "note": "In HSE06 the program warned of a possible lower state, with a gap or unpaired spins, though true metals can get that warning too. None was searched for. In r²SCAN its bands' parts of the mean Hall coefficient for equal paths nearly cancel, so unequal scattering could change even its sign.", "r²SCAN": 0.294, "PBEsol": 0.666, "LAK": -0.001, "HSE06": 0.083, "r²SCAN with spin–orbit coupling": 0.288}, {"member": "SrAu2 (Imma)", "r²SCAN": -2.97, "PBEsol": -3.12, "LAK": -3.34, "HSE06": -3.1, "r²SCAN with spin–orbit coupling": -3.08}, {"member": "SrHg2 (Imma)", "note": "In HSE06 the program warned of a possible lower state, with a gap or unpaired spins, though true metals can get that warning too. None was searched for. For a field along at least one axis, the Hall coefficient's sign depends on the scattering.", "r²SCAN": 2.56, "PBEsol": 0.944, "LAK": 2.55, "HSE06": 3.01, "r²SCAN with spin–orbit coupling": 3.31}], "agreement": {"margin": 0.05, "all methods": {"on_each_member's_sign": {"agree": 3, "disagree": 2, "too_close_to_tell": 1}, "on_each_pair's_order": {"agree": 9, "disagree": 6}}, "PBEsol against r²SCAN": {"on_each_member's_sign": {"agree": 4, "disagree": 1, "too_close_to_tell": 1}, "on_each_pair's_order": {"agree": 10, "disagree": 5}, "mean_difference": -1.5, "mean_absolute_difference_as_percent_of_the_mean_size": 74.5, "mean_absolute_difference_in_changes_between_members_as_percent_of_their_mean_size": 84.1}, "LAK against r²SCAN": {"on_each_member's_sign": {"agree": 4, "disagree": 0, "too_close_to_tell": 2}, "on_each_pair's_order": {"agree": 15, "disagree": 0}, "mean_difference": 0.636, "mean_absolute_difference_as_percent_of_the_mean_size": 42.8, "mean_absolute_difference_in_changes_between_members_as_percent_of_their_mean_size": 49.3}, "HSE06 against r²SCAN": {"on_each_member's_sign": {"agree": 5, "disagree": 0, "too_close_to_tell": 1}, "on_each_pair's_order": {"agree": 14, "disagree": 1}, "mean_difference": 1.24, "mean_absolute_difference_as_percent_of_the_mean_size": 61.2, "mean_absolute_difference_in_changes_between_members_as_percent_of_their_mean_size": 71.7}, "r²SCAN with spin–orbit coupling against r²SCAN": {"on_each_member's_sign": {"agree": 5, "disagree": 0, "too_close_to_tell": 1}, "on_each_pair's_order": {"agree": 15, "disagree": 0}, "mean_difference": 0.093, "mean_absolute_difference_as_percent_of_the_mean_size": 7.1, "mean_absolute_difference_in_changes_between_members_as_percent_of_their_mean_size": 8.1}}}, {"quantity": "the mean weak-field Hall coefficient at 295 K, for equal relaxation times, in 1e-10 m³/C", "methods_and_checks": ["Plane-wave PAW DFT, on perfect crystals at zero pressure, some of which may really be disordered, or stable only at another pressure or temperature. The main method is r²SCAN. Every method takes the main one's 0 K lattice. The transport is semiclassical, and the scattering isn't calculated: all states are assumed to have equal times. The mean is a third of the Hall tensor's trace, and is negative for electrons. Our Hall coefficients missed their lab check, which was fixed beforehand for equal paths. In 15 nonmagnetic compounds at room temperature, two of them silicides and none an aluminide, the main method's differed from the measured ones by a median 59%, with one sign wrong, and 5 of 14 elements' signs were wrong too. For equal times the compounds' differed by 57%, with no sign wrong. With the phonons' own scattering they differed by 39%, with no sign wrong, in the 14 that gave a value. Most of the measurements are of films or were read off figures, and three doubtful ones were left out. Other studies of three of our worst misses, which we looked for only afterwards, differ from those used by up to tenfold and lie nearer to ours, so these figures may overstate our errors up to twofold."], "members": [{"member": "SrAl2 (Imma)", "note": "For a field along at least one axis, the Hall coefficient's sign depends on the scattering. In r²SCAN its bands' parts of the mean Hall coefficient for equal paths nearly cancel, so unequal scattering could change even its sign. In r²SCAN its ρλ differs 2.4-fold between directions, so a polycrystal's Hall coefficient can lie far from this mean.", "r²SCAN": 12.6, "PBEsol": 5.6, "LAK": 18.1, "HSE06": 12.8, "r²SCAN with spin–orbit coupling": 12.6}, {"member": "SrZn2 (Imma)", "note": "In HSE06 the program warned of a possible lower state, with a gap or unpaired spins, though true metals can get that warning too. None was searched for. The mean Hall coefficient's sign depends on the scattering: r²SCAN's for equal paths is the opposite of that for equal times, and so may be wrong. In r²SCAN its bands' parts of the mean Hall coefficient for equal paths nearly cancel, so unequal scattering could change even its sign.", "r²SCAN": 2.17, "PBEsol": 1.11, "LAK": 1.96, "HSE06": 1.72, "r²SCAN with spin–orbit coupling": 2.34}, {"member": "SrAg2 (Imma)", "r²SCAN": -3.05, "PBEsol": -3.1, "LAK": -3.34, "HSE06": -3.02, "r²SCAN with spin–orbit coupling": -3.03}, {"member": "SrCd2 (Imma)", "note": "In HSE06 the program warned of a possible lower state, with a gap or unpaired spins, though true metals can get that warning too. None was searched for. In r²SCAN its bands' parts of the mean Hall coefficient for equal paths nearly cancel, so unequal scattering could change even its sign.", "r²SCAN": 2.21, "PBEsol": 1.67, "LAK": 1.98, "HSE06": 1.84, "r²SCAN with spin–orbit coupling": 2.64}, {"member": "SrAu2 (Imma)", "r²SCAN": -2.13, "PBEsol": -2.48, "LAK": -2.07, "HSE06": -2.26, "r²SCAN with spin–orbit coupling": -2.34}, {"member": "SrHg2 (Imma)", "note": "In HSE06 the program warned of a possible lower state, with a gap or unpaired spins, though true metals can get that warning too. None was searched for. For a field along at least one axis, the Hall coefficient's sign depends on the scattering.", "r²SCAN": 7.36, "PBEsol": 5.94, "LAK": 6.85, "HSE06": 7.17, "r²SCAN with spin–orbit coupling": 8.6}], "agreement": {"margin": 0.05, "all methods": {"on_each_member's_sign": {"agree": 6, "disagree": 0}, "on_each_pair's_order": {"agree": 13, "disagree": 1, "too_close_to_tell": 1}}, "PBEsol against r²SCAN": {"on_each_member's_sign": {"agree": 6, "disagree": 0}, "on_each_pair's_order": {"agree": 13, "disagree": 1, "too_close_to_tell": 1}, "mean_difference": -1.74, "mean_absolute_difference_as_percent_of_the_mean_size": 35.3, "mean_absolute_difference_in_changes_between_members_as_percent_of_their_mean_size": 36.0}, "LAK against r²SCAN": {"on_each_member's_sign": {"agree": 6, "disagree": 0}, "on_each_pair's_order": {"agree": 14, "disagree": 0, "too_close_to_tell": 1}, "mean_difference": 0.72, "mean_absolute_difference_as_percent_of_the_mean_size": 23.0, "mean_absolute_difference_in_changes_between_members_as_percent_of_their_mean_size": 29.1}, "HSE06 against r²SCAN": {"on_each_member's_sign": {"agree": 6, "disagree": 0}, "on_each_pair's_order": {"agree": 14, "disagree": 0, "too_close_to_tell": 1}, "mean_difference": -0.152, "mean_absolute_difference_as_percent_of_the_mean_size": 4.6, "mean_absolute_difference_in_changes_between_members_as_percent_of_their_mean_size": 4.2}, "r²SCAN with spin–orbit coupling against r²SCAN": {"on_each_member's_sign": {"agree": 6, "disagree": 0}, "on_each_pair's_order": {"agree": 14, "disagree": 0, "too_close_to_tell": 1}, "mean_difference": 0.275, "mean_absolute_difference_as_percent_of_the_mean_size": 7.0, "mean_absolute_difference_in_changes_between_members_as_percent_of_their_mean_size": 8.1}}}, {"quantity": "the transverse magnetoresistance at 295 K, in 10 T and for a path of 10 nm, in %", "methods_and_checks": ["Plane-wave PAW DFT, on perfect crystals at zero pressure, some of which may really be disordered, or stable only at another pressure or temperature. The main method is r²SCAN. Every method takes the main one's 0 K lattice. The transport is semiclassical, and the scattering isn't calculated: all states are assumed to have equal paths. It's a mean over three axes at right angles, and has no lab check."], "members": [{"member": "SrAl2 (Imma)", "r²SCAN": 2.5, "PBEsol": 2.6, "LAK": 2.5, "HSE06": 2.3, "r²SCAN with spin–orbit coupling": 2.5}, {"member": "SrZn2 (Imma)", "note": "In HSE06 the program warned of a possible lower state, with a gap or unpaired spins, though true metals can get that warning too. None was searched for.", "r²SCAN": 3.1, "PBEsol": 3.2, "LAK": 2.8, "HSE06": 3.0, "r²SCAN with spin–orbit coupling": 3.0}, {"member": "SrAg2 (Imma)", "r²SCAN": 2.2, "PBEsol": 2.2, "LAK": 2.1, "HSE06": 2.2, "r²SCAN with spin–orbit coupling": 2.1}, {"member": "SrCd2 (Imma)", "note": "In HSE06 the program warned of a possible lower state, with a gap or unpaired spins, though true metals can get that warning too. None was searched for.", "r²SCAN": 3.3, "PBEsol": 3.3, "LAK": 3.1, "HSE06": 3.3, "r²SCAN with spin–orbit coupling": 3.0}, {"member": "SrAu2 (Imma)", "r²SCAN": 2.1, "PBEsol": 2.1, "LAK": 2.1, "HSE06": 2.2, "r²SCAN with spin–orbit coupling": 1.9}, {"member": "SrHg2 (Imma)", "note": "In HSE06 the program warned of a possible lower state, with a gap or unpaired spins, though true metals can get that warning too. None was searched for.", "r²SCAN": 3.0, "PBEsol": 3.4, "LAK": 3.1, "HSE06": 2.9, "r²SCAN with spin–orbit coupling": 2.4}], "agreement": {"margin": 0.01, "all methods": {"on_each_member's_sign": {"agree": 6, "disagree": 0}, "on_each_pair's_order": {"agree": 10, "disagree": 3, "too_close_to_tell": 2}}, "PBEsol against r²SCAN": {"on_each_member's_sign": {"agree": 6, "disagree": 0}, "on_each_pair's_order": {"agree": 13, "disagree": 2}, "mean_difference": 0.1, "mean_absolute_difference_as_percent_of_the_mean_size": 3.7, "mean_absolute_difference_in_changes_between_members_as_percent_of_their_mean_size": 26.1}, "LAK against r²SCAN": {"on_each_member's_sign": {"agree": 6, "disagree": 0}, "on_each_pair's_order": {"agree": 12, "disagree": 1, "too_close_to_tell": 2}, "mean_difference": -0.0833, "mean_absolute_difference_as_percent_of_the_mean_size": 4.3, "mean_absolute_difference_in_changes_between_members_as_percent_of_their_mean_size": 29.3}, "HSE06 against r²SCAN": {"on_each_member's_sign": {"agree": 6, "disagree": 0}, "on_each_pair's_order": {"agree": 14, "disagree": 0, "too_close_to_tell": 1}, "mean_difference": -0.05, "mean_absolute_difference_as_percent_of_the_mean_size": 3.1, "mean_absolute_difference_in_changes_between_members_as_percent_of_their_mean_size": 20.7}, "r²SCAN with spin–orbit coupling against r²SCAN": {"on_each_member's_sign": {"agree": 6, "disagree": 0}, "on_each_pair's_order": {"agree": 13, "disagree": 1, "too_close_to_tell": 1}, "mean_difference": -0.217, "mean_absolute_difference_as_percent_of_the_mean_size": 8.0, "mean_absolute_difference_in_changes_between_members_as_percent_of_their_mean_size": 40.2}}}]}